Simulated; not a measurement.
{"formula": "Sm2O3", "space_group": "Ia-3", "property": "band gap", "method": {"name": "HSE06, without phonons or spin–orbit coupling", "program": "our DFT code", "known_error": "In our tests on crystals other than halides to which it gave 4 to 6 eV, HSE06 missed 14 measured band gaps by 0.4 eV on average, nearly always too narrow, and 28 edges of absorption by as much, either way."}, "notes": ["HSE06's band edges were sought on its k-mesh, at points where the ground state's bands lie at or near their edges, and where its own levels pointed to a narrower gap. So a place that symmetry doesn't fix is usually taken from those bands, and is only rough.", "Real 4f levels can lie within the gap, and absorb light below it.", "Coordinates of k are in the reciprocal axes of the conventional cell.", "The remaining notes are on the crystal's structure and ground state.", "Sm is calculated as trivalent, with its 4f electrons held in the core, so their moment and levels are left out. Its PAW file is pslibrary's, regenerated with an added f projector that was set by agreement with VASP.", "Sm's empty 4f level may really lie below the conduction band, and narrow the gap."], "structure": {"cell": {"a": 10.933}, "sites": [["Sm", "8a", 0, 0, 0], ["Sm", "24d", 0.2814, 0, 0.25], ["O", "48e", 0.0998, 0.1408, 0.6289]], "relaxed_in": "r²SCAN", "starting_structure": "a calculated one from the Materials Project"}, "values": {"band_gap_eV": 5.26, "gap_type": "indirect", "valence_top_at": "near k = (0.5, 0, 0)", "conduction_bottom_at": "Γ", "least_direct_gap_eV": 5.3, "least_direct_gap_at": "Γ"}, "measured": ["Measured: band gap 5.0 eV (cubic).", "Measured: band gap 4.81 eV (cubic bixbyite, powder, diffuse reflectance)."], "ground_state": {"method": "r²SCAN", "program": "our DFT code", "energy_above_hull_meV_per_atom": 0, "band_gap_eV": 4.28, "magnetic_order_without_4f_moments": "none"}, "notes_on_the_results": {"notes": ["At their nearest, the two edges' k-points lie 0.29 Å⁻¹ apart."]}, "run_times": {"this_property": ["Our DFT code, HSE06 single point with band energies (40 atoms, 2×2×2 k-mesh, bands at 2 k-points): 3.3 min on 16 vCPUs (AMD EPYC)."]}}